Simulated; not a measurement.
{"formula": "La2BiNF", "space_group": "I-4m2", "property": "Bader charges", "method": {"name": "r²SCAN, with Bader's analysis of the density", "program": "our DFT code", "known_error": "In our tests on over 100 crystals, our DFT code's and VASP's mean charges of an element differed by 0.01 e in the median, and by about 0.3 e at most, in perchlorates, where our DFT code's match a calculation with all the electrons."}, "notes": ["A Bader charge is not an oxidation state: in a salt it's usually smaller, and in an alloy it also counts how the atoms share the space.", "Our own script averages the atoms' charges, and gives any maximum of the density on a bond between two like atoms of a non-metal or metalloid to those atoms.", "Electrons between the atoms, as in an electride, count as an atom's unless the density has a maximum there.", "The values leave out spin–orbit coupling."], "values": {"mean_charges_e": {"La": 1.87, "Bi": -1.21, "N": -1.7, "F": -0.82}, "mean_basin_volumes_Å3": {"La": 21.8, "Bi": 47.9, "N": 17.1, "F": 11.5}}, "structure": {"cell": {"a": 4.084, "c": 14.402}, "sites": [["La", "4e", 0, 0, 0.3392], ["Bi", "2a", 0, 0, 0], ["N", "2c", 0, 0.5, 0.25], ["F", "2d", 0, 0.5, 0.75]], "relaxed_in": "r²SCAN", "starting_structure": "a calculated one from the Alexandria database"}, "ground_state": {"method": "r²SCAN", "program": "our DFT code", "energy_above_hull_meV_per_atom": 42, "magnetic_order": "none"}, "run_times": {"this_property": ["Our DFT code, r²SCAN single point with Bader charges (5 atoms, 800 k-points): 20 s on 4 vCPUs (AMD EPYC)."]}}